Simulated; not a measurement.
{"step": "ring-C6* → chain-C6*", "abbreviations": {"ring-C6": "a ring of bare carbon atoms, C6", "chain-C6": "a chain of bare carbon atoms, C6"}, "face": "Al₃Sc(111)", "about": "Part of a survey of atoms and small clusters of C, B, Si and P, some with N or O, which a precursor or co-reactant might leave in the thermal atomic layer deposition of Al3Sc on itself. The slab was cut from the crystal at rev-vdW-DF2's lattice (a = 4.094 Å), and is 7.3 Å thick, with its lowest 50% of atoms held and Al and Sc outermost. In rev-vdW-DF2 it had the lowest surface energy of 9 endings of 5 low-index faces that aren't polar, each in its smallest cell, at chemical potentials midway between those of the film's equilibria with its two neighbouring solids. In rev-vdW-DF2's tests of this slab with Cl, CO and an adatom, a finer k-mesh than the energies' moved an energy of adsorption by up to 0.03 eV (2.3%), a wider cell (where the site was the same) by 0.04 eV (2.8%), and more held layers by 0.11 eV (7.6%), where the percentages are of those energies' mean size.", "method": "Plane-wave PAW DFT in our DFT code. rev-vdW-DF2 made the structures and vibrations, from starts that learned potentials proposed, and r²SCAN+rVV10, optB88-vdW and RPBE are single points on those structures. optB88-vdW is close kin to rev-vdW-DF2, so their agreement shows little, and RPBE has no dispersion, so it binds large fragments too weakly. A star marks what is adsorbed. Each fragment is alone in its cell on a clean face, where a film that grows is crowded and rough. Energies are electronic, with no zero-point energy unless they say so. The slab is Al48Sc16, with its lowest 32 atoms held, in a cell of 1.16 nm² by 22.5 Å, with a dipole correction. Its k-mesh is 2×2 shifted for structures and 3×3 shifted for energies, which are extrapolated from a Gaussian smearing of 0.2 eV. Each energy had a search for lower electronic states. rev-vdW-DF2's also tested for a magnet, and the other methods have spin only where it found one. Wavenumbers are with the slab held still, so by the reduced mass the stretch of a bond to one of its atoms is too low, by up to about half where that atom is much the lighter. Reactants and products are each at their lowest found, and apart, from runs that aren't among those timed here. Atoms count as bonded within 1.22 times the sum of their covalent radii plus 0.1 Å, and hollows of different stacking aren't told apart.", "search": "The learned potential PET-MAD began 18 scans and 40 guesses with the bonds half made, and refined the lowest, which it also tried at 24 other places. Another learned potential climbed from 32 copies of the lowest tops. DFT tried 2 of the lowest paths, and a lower one may exist. Moves between sites and conformers are taken to be faster than the step. One calculator jumped between all these structures, which is the likely cause of any warning on its trajectory's energy.", "known_errors": ["Against 15 barriers of small molecules on Ru, Rh, Ir and NiAl, derived from measurements (three are those of functionals that match molecular beams, one of them RPBE), the mean absolute error was 0.41 eV (46% of the mean size) in rev-vdW-DF2, 0.50 (55%) in r²SCAN+rVV10, 0.35 (39%) in optB88-vdW and 0.16 (18%) in RPBE. On average rev-vdW-DF2 put the 7 from the gas 0.56 eV (77%) too low, the 5 splittings on the surface 0.29 eV (31%) too low and the 3 recombinations 0.28 eV (22%) too high. In rev-vdW-DF2, 29 differences between them of over 0.2 eV (0.87 on average) were 58% off, and 86% had the right sign. So rev-vdW-DF2 missed our pass mark (0.2 eV and 25%, with differences under 50% off and 85% right in sign). RPBE met it. Trends between faces are barely tested. No measured case had a halogen, a precursor or a large ligand, or was on Mo or a silicide.", "No measured case had B, Si, P, a bare cluster or a C–C scission, and the error in an energy of formation grows with each atom.", "A random 162 steps were searched again on PET-MAD alone, about three times as hard and from another seed. In rev-vdW-DF2 its top was over 0.1 eV lower (about 14% of a typical barrier) in 24, and that much higher in 11. Only 10 of the lower ones were converged saddles that lead to the products, and those were at most 0.5 eV lower.", "As a test of the program alone, VASP made r²SCAN+rVV10 single points on the same structures for 1099 steps of smaller fragments without spin. Its barriers differed from our DFT code's by a mean 0.004 eV (0.6% of their mean size), and by at most 0.03."], "outcome": "The top is a saddle that was converged on DFT's forces, with a negative curvature along its mode. DFT relaxations from its two sides gave the structures before and after it. Those could stop at 0.05 eV/Å, so either may be a shelf and no true minimum.", "top_above_the_reactants_eV": {"rev-vdW-DF2": 1.44, "r²SCAN+rVV10": 1.44, "optB88-vdW": 1.42, "RPBE": 1.36, "range": "0.08 eV, 6% of their mean size (0.02 eV without RPBE)"}, "reaction_energy_eV": {"rev-vdW-DF2": 0.76, "r²SCAN+rVV10": 0.68, "optB88-vdW": 0.72, "RPBE": 0.48, "range": "0.28 eV, 42% of their mean size (0.08 eV without RPBE)", "signs": "agree"}, "rates": {"about": "By transition-state theory, at kT/h over the highest in free energy of the top and the two sides, with no tunnelling, diffusion or count of equivalent paths. Where two fragments meet, a constant is per site, and is to be multiplied by both coverages. The adsorbate's atoms vibrate harmonically on a rigid slab, with imaginary modes and those under 50 cm⁻¹ raised to that, which understates the entropy of what is loosely bound.", "°C": [200, 300, 400], "forward": {"rev-vdW-DF2_zero_point_change_to_the_top_eV": -0.1, "rev-vdW-DF2_prefactor_over_the_top_at_300_°C_per_s": "3.5e+13", "log10_rate_constant_per_s": {"rev-vdW-DF2": [-0.9, 1.7, 3.6], "r²SCAN+rVV10": [-0.9, 1.8, 3.6], "optB88-vdW": [-0.7, 1.9, 3.7], "RPBE": [0.0, 2.4, 4.2], "range": [0.9, 0.7, 0.6], "range_without_RPBE": [0.2, 0.2, 0.1]}}, "backward": {"rev-vdW-DF2_zero_point_change_to_the_top_eV": -0.03, "rev-vdW-DF2_prefactor_over_the_top_at_300_°C_per_s": "2.8e+12", "log10_rate_constant_per_s": {"rev-vdW-DF2": [5.6, 6.8, 7.6], "r²SCAN+rVV10": [4.7, 6.1, 7.0], "optB88-vdW": [5.3, 6.6, 7.4], "RPBE": [3.5, 5.0, 6.1], "range": [2.1, 1.8, 1.5], "range_without_RPBE": [0.9, 0.7, 0.6]}}}, "in_rev-vdW-DF2": {"apart": {"ring-C6*": "C to 1 Al and 1 Sc (×6)", "chain-C6*": "C to 2 Al and 1 Sc (×2); C to 1 Sc (×2); C to 1 Al and 1 Sc; C to 1 Al"}, "along_the_path": {"before": {"eV_against_the_top_on_the_structures_mesh": -1.47, "parting_C5–C6_Å": 1.44, "bonded": "C to 1 Al and 1 Sc (×6)"}, "top": {"eV_against_the_top_on_the_structures_mesh": 0.0, "parting_C5–C6_Å": 2.19, "bonded": "C to 1 Al and 1 Sc (×6)"}, "after": {"eV_against_the_top_on_the_structures_mesh": -0.62, "parting_C5–C6_Å": 3.33, "bonded": "C to 1 Al and 1 Sc (×4); C to 2 Al and 1 Sc (×2)"}}, "at_the_top": {"bonds_to_the_slab_Å": {"C1–Al(s)": [2.21], "C1–Sc(s)": [2.33], "C2–Al(s)": [1.99], "C2–Sc(s)": [2.37], "C3–Al(s)": [1.99], "C3–Sc(s)": [2.37], "C4–Al(s)": [2.22], "C4–Sc(s)": [2.33], "C5–Al(s)": [1.98], "C5–Sc(s)": [2.38], "C6–Al(s)": [1.98], "C6–Sc(s)": [2.37]}, "own_bonds_Å": {"C1–C2": 1.41, "C2–C3": 1.48, "C3–C4": 1.41, "C4–C5": 1.33, "C1–C6": 1.33}, "bader_charge_e": -4.21, "bader_charges_e": {"C1": -0.61, "C2": -0.69, "C3": -0.69, "C4": -0.61, "C5": -0.81, "C6": -0.81}, "work_function_eV": {"clean": 4.43, "with_it": 4.76}, "d_band_centre_of_the_bonded_atoms_when_clean_eV": 1.95, "largest_move_of_a_slab_atom_Å": 0.24, "wavenumbers_cm-1": "432i 212 247 295 328 343 410 433 482 483 547 610 743 951 1045 1054 1508 1535", "structure_Å": "C1 0.00 0.00 1.49; C2 0.64 -1.25 1.43; C3 2.12 -1.26 1.43; C4 2.77 -0.01 1.50; C5 2.49 1.28 1.37; C6 0.30 1.29 1.36; Sc(s) 1.39 0.09 -0.38; Al(s) -1.62 0.09 -0.01; Al(s) -0.16 -2.56 0.15; Al(s) 2.93 -2.56 0.15; Al(s) 4.40 0.09 -0.01; Al(s) 2.87 2.74 0.10; Al(s) -0.08 2.74 0.08"}}, "run_times": ["a search for a fragment's poses with the learned potential PET-MAD (70 atoms): 385 s on 16 vCPUs (AMD EPYC).", "a search for a step's saddles with the learned potential PET-MAD (70 atoms): 235 s on 16 vCPUs (AMD EPYC).", "rev-vdW-DF2 search for a saddle and its ends in our DFT code, with the learned potential PET-MAD choosing the steps (70 atoms): 274 s on 16 vCPUs (AMD EPYC).", "rev-vdW-DF2 relaxation of a slab in our DFT code (64 atoms): 17 s on 16 vCPUs (AMD EPYC).", "rev-vdW-DF2 single point on a slab in our DFT code, with a search for lower electronic states, 3 runs (64 to 70 atoms): 12 to 192 s each on 16 vCPUs (AMD EPYC, Intel Xeon).", "r²SCAN+rVV10 single point on a slab in our DFT code, with a search for lower electronic states, 2 runs (64 to 70 atoms): 69 to 268 s each on 16 vCPUs (AMD EPYC, Intel Xeon).", "optB88-vdW single point on a slab in our DFT code, with a search for lower electronic states, 2 runs (64 to 70 atoms): 25 to 29 s each on 16 vCPUs (AMD EPYC).", "RPBE single point on a slab in our DFT code, with a search for lower electronic states, 2 runs (64 to 70 atoms): 25 to 58 s each on 16 vCPUs (AMD EPYC, Intel Xeon).", "searches for saddles and their ends with a learned potential, and not DFT (70 atoms): 12 s on one shared H100.", "rev-vdW-DF2 force constants of an adsorbate by finite differences in our DFT code (70 atoms): 327 s on 16 vCPUs (AMD EPYC)."]}